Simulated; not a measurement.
{"formula": "Ba2NiPaS5", "space_group": "Cmc2_1", "property": "magnetic ground state among collinear orders", "method": {"name": "r²SCAN+rVV10", "program": "dft", "known_error": "On insulators without a U in our tests, it told rightly whether a magnet has a net moment or is an antiferromagnet in 124 of 135, missed measured ordered moments by 0.4 μB on average, and gave an order to 9 of 22 that really have none. Its competing phases and elements may have used any of our builds. Put on one zero, their energies agreed within 0.13 meV per atom in nine of ten, but about one magnetic run in fifty ended in another state."}, "notes": ["The moments are spins alone, and a site's is that within a sphere whose radius is about 0.4 of its atom's shortest bond.", "A label such as S5 counts that element's sites, in the structure's order.", "The values with spin–orbit coupling rest on a further run, with no atom moved and the spins started along c. All the others leave it out.", "Few compounds of Pa have been made, so a missing competing phase is likelier than usual.", "The ground state's band edges weren't searched for again with spin–orbit coupling, so its gap with that may be too wide. The ground state's two gaps alone don't show whether spin–orbit coupling has inverted the bands.", "Without a U, the gap in r²SCAN+rVV10 of a compound with moments on an open d shell can be several times too narrow.", "With spin–orbit coupling a gap in r²SCAN+rVV10 is usually too narrow, unless the bands are inverted, so it needn't be nearer the real one than the gap without."], "caution": "Some of these results are doubtful; see the notes after them.", "values": {"magnetic_order": "antiferromagnetic", "kind_of_order_is_decided_in_this_method": true, "net_moment_μB_per_formula_unit": 0.0, "site_moments_μB": {"Ni": [0.8, -0.8], "S5": [0.03, -0.03]}, "with_spin_orbit": {"sizes_of_spin_moments_μB": {"Ni": 0.8}}, "without_it_on_the_same_k_points": {"sizes_of_spin_moments_μB": {"Ni": 0.8}}, "list_of_orders": [{"order": "the ground state's order (spins opposed in all of the Ni–Ni pairs at 4.12 Å, none at 6.82 Å and half at 8.94 Å)", "energy_meV_per_magnetic_atom": -38}, {"order": "spins opposed in all of the Ni–Ni pairs at 4.12 Å, half at 6.82 Å and half at 8.94 Å", "energy_meV_per_magnetic_atom": -37}, {"order": "spins opposed in all of the Ni–Ni pairs at 4.12 Å, all at 6.82 Å and half at 8.94 Å", "energy_meV_per_magnetic_atom": -36}, {"order": "spins opposed in none of the Ni–Ni pairs at 4.12 Å, all at 6.82 Å and none at 8.94 Å", "energy_meV_per_magnetic_atom": -1.9}, {"order": "parallel spins", "energy_meV_per_magnetic_atom": 0}]}, "structure": {"cell": {"a": 4.114, "b": 17.405, "c": 12.774}, "sites": [["Ba", "4a", 0, 0.1153, 0], ["Ba", "4a", 0, 0.1153, 0.3555], ["Ni", "4a", 0, 0.4337, 0.0851], ["Pa", "4a", 0, 0.19, 0.6794], ["S", "4a", 0, 0.0412, 0.6573], ["S", "4a", 0, 0.3061, 0.0407], ["S", "4a", 0, 0.3054, 0.3188], ["S", "4a", 0, 0.3392, 0.678], ["S", "4a", 0, 0.4995, 0.9304]], "relaxed_in": "r²SCAN+rVV10", "starting_structure": "a calculated one from the Alexandria database"}, "ground_state": {"method": "r²SCAN+rVV10", "program": "dft", "energy_above_hull_meV_per_atom": 48}, "notes_on_the_results": {"notes": ["By their coarse meshes of k-points, the list's energies can be several meV off.", "Spins are opposed in all of the Ni–Ni pairs at 4.11 Å. The spins form alternating (110) layers, 4.0 Å apart.", "This is the lowest state found from ten collinear starts. The list's distances and energies, per Ni, are from rougher runs with fewer k-points, on the structure relaxed from parallel spins. With the two compared states relaxed and with the full k-points, this state lies 41 meV per Ni below parallel spins. The list leaves out further states, from −1.9 up."]}}